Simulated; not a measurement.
{"title": "SiHCl₃(g) → SiHCl₂* + Cl*, at whichever two nearby dimer atoms give the lowest path (bare Ge and bare Ge) on Si(001)-2×1, with its top two layers of Ge", "sort": "dissociative adsorption", "process": "epitaxy on Si from the vapour, or its doping, pretreatment or contamination", "equation": "SiHCl₃(g) → SiHCl₂* + Cl*", "surface": "Si(001)-2×1, with its top two layers of Ge: rows of dimers, eight to a cell. It is clean. The site is whichever two nearby dimer atoms give the lowest path (Ge and Ge), which are bare. In the equation, * marks a group on the surface.", "molecules": ["trichlorosilane"], "series": [{"series": "dissociative adsorption, as the top layers change (reaction: SiHCl₃(g) → SiHCl₂* + Cl*; crystal: Si; face: (001)-2×1; cover of the other sites: none; site: whichever two nearby dimer atoms give the lowest path)", "what_changes": "the top layers", "here": "with its top two layers of Ge, at whichever two nearby dimer atoms give the lowest path (bare Ge and bare Ge)"}, {"series": "dissociative adsorption, as the reaction changes (crystal: Si; face: (001)-2×1; cover of the other sites: none; top layers: with its top two layers of Ge; at whichever two nearby dimer atoms give the lowest path (bare Ge and bare Ge))", "what_changes": "the reaction", "here": "SiHCl₃(g) → SiHCl₂* + Cl*"}], "method": {"slab": "The slab has 7 atomic layers, and was built at the bulk's r²SCAN+rVV10 lattice constants. Its lowest two layers are held, as is the underside's ending of H. The top's reconstruction and cover were chosen, and weren't tested against others. For this record DFT relaxed all but the 64 held atoms of the slab's 144 (Ge₃₂Si₈₀H₃₂), in a periodic cell of 15.37 by 15.37 Å at 90° (2.36 nm²) that is 27.5 Å high.", "dft": "Plane-wave PAW DFT in our DFT code, with a cutoff of 510 eV (around which the plane waves fade out), the single k-point (0.25, 0.25), Gaussian smearing of 0.02 eV and a dipole correction. Each gas is one molecule in a box, at the same cutoff. Structures were converged on r²SCAN+rVV10's own forces, to 0.03 eV/Å unless a doubt says otherwise, by our optimiser, in which a learned potential only chooses the next point. Each energy is then a single point with a search for lower electronic states, magnetic ones included. The values in HSE06-D3(BJ), rev-vdW-DF2 and RPBE are such single points on r²SCAN+rVV10's structures, and not those methods' own minima or saddles. RPBE has no dispersion term, so can put a state that dispersion binds, as it does a large adsorbed molecule, far too high.", "search": "Paths were searched with the potential PET-MAD (PET-MAD-S 1.6, learned from r²SCAN without spin), with D3(BJ) added. From 10 choices of reacting atoms it relaxed 112 poses with the bonds half made, tried to climb from 22 of them to saddles, and drove the bonds from 10 other starts, and found 9 paths, repeats included. The choices were of these sorts: the two halves go to the two atoms of one dimer; the two halves go to neighbouring atoms of two dimers in one row; the two halves go to facing atoms of two dimer rows; the two halves go to opposite ends of two neighbouring dimers. 3 of the lowest paths were then tried in DFT. The record gives one that runs downhill from the gas if there is one, and otherwise the lowest, preferring those without side reactions. Each saddle has a negative curvature in DFT, and was followed down on both sides. A lower path, or another reaction altogether, may exist. Any barrier between the gas and the path's start wasn't searched for in DFT.", "zero_point_terms": "They are harmonic, from the vibrations of 11 atoms at and around the reacting bonds, with all the others held. Each is for r²SCAN+rVV10's own states, and needn't suit a method whose value is between others.", "warnings": "The optimiser's points go through the program's interface for dynamics, which can warn of a trajectory's energy whenever the search jumps to an unrelated structure. A real change of electronic state at a given structure shows against its single point, and is then listed as a doubt."}, "known_errors": ["This sort of step missed our check against measurements. Against 3 measured activation energies of hydrides' and HCl's sticking on Si(001) and Ge(001), with zero-point terms added and the lowest of our mechanisms for each, r²SCAN+rVV10 was off by 0.33 eV on average (98% of their mean size), and too low in each. On the same structures the error was 0.26 eV (77%) in HSE06-D3(BJ), 0.21 eV (62%) in rev-vdW-DF2, 0.19 eV (57%) in RPBE. An apparent activation energy of sticking is only a rough measure of the saddle's energy from the gas.", "In 94 random steps of this kind, a second search with two to four times the tries found a path more than 0.1 eV lower, or one with no barrier, in 6, where barriers averaged 1.0 eV. Six slower ones hadn't ended, and neither search can find a mechanism that wasn't among its routes.", "On our structures, mostly of non-metals, VASP's single points repeated 133 of r²SCAN+rVV10's barriers to 0.008 eV on average (1% of their mean size), and 159 reaction energies to 0.012 eV (1%). A finer k-mesh moved such values by under 0.01 eV on average (under 1%), and by 0.17 eV at most.", "Energies are electronic ones, extrapolated to no smearing, with no zero-point, thermal or entropy terms and no spin–orbit coupling. They hold for this slab and coverage, and the slab's size wasn't varied for this case."], "reacting_bonds": {"site_and_mechanism": "the two halves go to the two atoms of one dimer", "bonds_to_form": ["Si145–Ge12", "Cl146–Ge11"], "bonds_to_break": ["Si145–Cl146"]}, "outcome": "One saddle was found on the path.", "values": [{"quantity": "barrier", "definition": "The energy of the saddle less that of the path's start.", "eV": {"r²SCAN+rVV10": 0.41, "HSE06-D3(BJ)": 0.41, "rev-vdW-DF2": 0.45, "RPBE": 0.57}, "agreement": "The slab's 3 methods with dispersion span 0.04 eV, or 10% of r²SCAN+rVV10's value.", "zero_point_term_to_add_eV": {"r²SCAN+rVV10": -0.02}}, {"quantity": "saddle's energy from the gas", "definition": "The energy of the saddle less that of the reactants apart. It's negative where the saddle lies below the gas's level.", "eV": {"r²SCAN+rVV10": 0.0, "HSE06-D3(BJ)": -0.14, "rev-vdW-DF2": 0.08, "RPBE": 0.75}, "agreement": "The slab's 3 methods with dispersion disagree on the sign, and span 0.22 eV.", "zero_point_term_to_add_eV": {"r²SCAN+rVV10": -0.01}}, {"quantity": "reverse barrier", "definition": "The energy of the saddle less that of the path's end.", "eV": {"r²SCAN+rVV10": 1.62, "HSE06-D3(BJ)": 1.71, "rev-vdW-DF2": 1.46, "RPBE": 1.34}, "agreement": "The slab's 3 methods with dispersion span 0.25 eV, or 15% of r²SCAN+rVV10's value.", "zero_point_term_to_add_eV": {"r²SCAN+rVV10": -0.02}}, {"quantity": "largest rise", "definition": "Each method's own largest rise from one state to a later one, between the reactants and the products, among the states that it calculated. In r²SCAN+rVV10 it's from the path's start to the saddle.", "eV": {"r²SCAN+rVV10": 0.41, "HSE06-D3(BJ)": 0.41, "rev-vdW-DF2": 0.45, "RPBE": 0.75}, "agreement": "The slab's 3 methods with dispersion span 0.04 eV, or 10% of r²SCAN+rVV10's value.", "zero_point_term_to_add_eV": {"r²SCAN+rVV10": -0.02}}, {"quantity": "adsorption energy", "definition": "The energy of the path's start less that of the reactants apart. It's negative where the gas binds, before it reacts. Only places near the reacting sites were searched.", "eV": {"r²SCAN+rVV10": -0.41, "HSE06-D3(BJ)": -0.56, "rev-vdW-DF2": -0.37, "RPBE": 0.18}, "agreement": "The slab's 3 methods with dispersion agree on the sign, and span 0.19 eV, or 46% of r²SCAN+rVV10's value. RPBE, without dispersion, has the opposite sign to r²SCAN+rVV10.", "zero_point_term_to_add_eV": {"r²SCAN+rVV10": 0.01}}, {"quantity": "reaction energy", "definition": "The energy of the path's end less that of the reactants apart. It's negative where the step releases energy. The product is the minimum in which this path ends, and may not be the lowest.", "eV": {"r²SCAN+rVV10": -1.62, "HSE06-D3(BJ)": -1.86, "rev-vdW-DF2": -1.37, "RPBE": -0.59}, "agreement": "The slab's 3 methods with dispersion agree on the sign, and span 0.49 eV, or 30% of r²SCAN+rVV10's value. RPBE, without dispersion, has the same sign as r²SCAN+rVV10.", "zero_point_term_to_add_eV": {"r²SCAN+rVV10": 0.01}}], "rate_constants": {"about": "log₁₀ of rates in s⁻¹ over one saddle at one site, by harmonic transition-state theory. Each takes its method's energies, and r²SCAN+rVV10's quantum vibrations of the atoms that the zero-point terms cover, with those under 50 cm⁻¹ raised to that. The spread is that of the methods with dispersion. It isn't the whole error, since tunnelling, other paths, anharmonic motion and the other atoms' entropy are left out. None is given where a barrier is too low for the theory, or from a molecule that the method binds by under 3kT. They haven't been checked against measurements, and aren't rates of growth or etching.", "tables": [{"of": "From the gas over the saddle. It's for a free site and an ideal gas at 1 Torr, and holds while adsorbed molecules mostly desorb again. None is given where they would mostly fill the site.", "rates": [{"celsius": 400, "log10_per_second": {"r²SCAN+rVV10": 0.4, "HSE06-D3(BJ)": 1.4, "rev-vdW-DF2": -0.3, "RPBE": -5.3}, "spread_in_decades": 1.7}, {"celsius": 600, "log10_per_second": {"r²SCAN+rVV10": 0.5, "HSE06-D3(BJ)": 1.3, "rev-vdW-DF2": 0.0, "RPBE": -3.8}, "spread_in_decades": 1.3}, {"celsius": 800, "log10_per_second": {"r²SCAN+rVV10": 0.7, "HSE06-D3(BJ)": 1.3, "rev-vdW-DF2": 0.3, "RPBE": -2.9}, "spread_in_decades": 1.0}, {"celsius": 1000, "log10_per_second": {"r²SCAN+rVV10": 0.8, "HSE06-D3(BJ)": 1.4, "rev-vdW-DF2": 0.5, "RPBE": -2.2}, "spread_in_decades": 0.9}]}, {"of": "From the path's start over the saddle. The molecule can desorb instead, so this doesn't rank gases by how readily they react.", "rates": [{"celsius": 400, "log10_per_second": {"r²SCAN+rVV10": 8.7, "HSE06-D3(BJ)": 8.7, "rev-vdW-DF2": 8.4, "RPBE": null}, "spread_in_decades": 0.3}, {"celsius": 600, "log10_per_second": {"r²SCAN+rVV10": 9.4, "HSE06-D3(BJ)": 9.3, "rev-vdW-DF2": 9.1, "RPBE": null}, "spread_in_decades": 0.3}, {"celsius": 800, "log10_per_second": {"r²SCAN+rVV10": 9.8, "HSE06-D3(BJ)": 9.8, "rev-vdW-DF2": 9.6, "RPBE": null}, "spread_in_decades": 0.2}, {"celsius": 1000, "log10_per_second": {"r²SCAN+rVV10": 10.1, "HSE06-D3(BJ)": 10.1, "rev-vdW-DF2": 9.9, "RPBE": null}, "spread_in_decades": 0.2}]}, {"of": "Backwards from the path's end over the saddle.", "rates": [{"celsius": 400, "log10_per_second": {"r²SCAN+rVV10": 0.1, "HSE06-D3(BJ)": -0.6, "rev-vdW-DF2": 1.3, "RPBE": 2.2}, "spread_in_decades": 1.9}, {"celsius": 600, "log10_per_second": {"r²SCAN+rVV10": 2.9, "HSE06-D3(BJ)": 2.3, "rev-vdW-DF2": 3.8, "RPBE": 4.5}, "spread_in_decades": 1.5}, {"celsius": 800, "log10_per_second": {"r²SCAN+rVV10": 4.6, "HSE06-D3(BJ)": 4.2, "rev-vdW-DF2": 5.4, "RPBE": 5.9}, "spread_in_decades": 1.2}, {"celsius": 1000, "log10_per_second": {"r²SCAN+rVV10": 5.8, "HSE06-D3(BJ)": 5.4, "rev-vdW-DF2": 6.4, "RPBE": 6.9}, "spread_in_decades": 1.0}]}]}, "notes": ["A separate search over sites and conformers found no product of this equation alone that lies more than 0.05 eV below this path's."], "states": {"about": "All of these are r²SCAN+rVV10's, unless a key names another method. An atom's number is its place in the cell, and a bonded neighbour is any atom within about 1.3 times the sum of the covalent radii, which at a saddle can be a mere contact. Energies count from the surface before the step, with any arriving gas far away. An imaginary wavenumber is from DFT's curvature along a direction that the optimiser's model gave, so its size is a lower limit. Stiff vibrations are the harmonic ones above 1300 cm⁻¹, of the atoms around the reacting bonds alone. Bader's charges are left out where their basins were doubtful, and on a slab with covalent bonds between like atoms, where their signs can mislead. Löwdin's are on another scale, and are too positive by the electrons that their orbitals miss, as their mean shows. A slab's gap and edges are those of the whole thin slab at its k-points, surface states and underside included, so they aren't the material's own. Those points omit Γ, so they can overstate even the slab's gap, and serve only to compare states. Where a molecule has no bound empty level, its LUMO is a state of its box. The dipole is the whole cell's, and is positive where its positive end is on top.", "in_order": [{"state": "the surface before the step", "is": "a minimum", "bonded_neighbours_Å": {"Ge11": "Ge27 2.40, Ge23 2.40, Ge12 2.52", "Ge12": "Ge24 2.50, Ge28 2.50, Ge11 2.52"}, "loewdin_charges_e": {"Ge11": 0.23, "Ge12": -0.08, "mean of all atoms": 0.04}, "gap_eV": {"r²SCAN+rVV10": 0.76, "HSE06-D3(BJ)": 1.14}, "band_edges_from_the_vacuum_eV": {"r²SCAN+rVV10": {"highest_filled": -5.04, "lowest_empty": -4.28}, "HSE06-D3(BJ)": {"highest_filled": -5.16, "lowest_empty": -4.02}}, "dipole_e_Å": 0.0}, {"state": "the arriving gas", "is": "a molecule of SiHCl₃", "lengths_Å": {"Si145–Cl146": 2.03}, "stiff_vibrations_per_cm": [2303], "bonded_neighbours_Å": {"Si145": "H149 1.47, Cl148 2.03, Cl146 2.03, Cl147 2.03", "Cl146": "Si145 2.03"}, "loewdin_charges_e": {"Si145": 1.09, "Cl146": -0.22, "mean of all atoms": 0.07}, "homo_lumo_gap_eV": {"r²SCAN+rVV10": 7.45, "HSE06-D3(BJ)": 8.21}}, {"state": "the path's start", "is": "a minimum", "energy_eV": -0.41, "lengths_Å": {"Si145–Ge12": 3.98, "Cl146–Ge11": 2.9, "Si145–Cl146": 2.06}, "stiff_vibrations_per_cm": [2302], "bonded_neighbours_Å": {"Ge11": "Ge27 2.41, Ge23 2.41, Ge12 2.54", "Ge12": "Ge28 2.50, Ge24 2.50, Ge11 2.54", "Si145": "H149 1.47, Cl147 2.02, Cl148 2.02, Cl146 2.06", "Cl146": "Si145 2.06"}, "loewdin_charges_e": {"Ge11": 0.21, "Ge12": -0.12, "Si145": 1.06, "Cl146": -0.15, "mean of all atoms": 0.04}, "gap_eV": {"r²SCAN+rVV10": 0.78, "HSE06-D3(BJ)": 1.16}, "dipole_e_Å": 0.14}, {"state": "the saddle", "is": "a saddle", "energy_eV": 0.0, "lengths_Å": {"Si145–Ge12": 2.68, "Cl146–Ge11": 2.54, "Si145–Cl146": 2.2}, "angles_deg": {"Cl146–Si145–Ge12": 84, "Si145–Cl146–Ge11": 99}, "imaginary_wavenumber_per_cm": 33, "stiff_vibrations_per_cm": [2065], "bonded_neighbours_Å": {"Ge11": "Ge23 2.41, Ge27 2.41, Ge12 2.47, Cl146 2.54", "Ge12": "Ge24 2.43, Ge28 2.43, Ge11 2.47, Si145 2.68", "Si145": "H149 1.49, Cl147 2.06, Cl148 2.09, Cl146 2.20, Ge12 2.68", "Cl146": "Si145 2.20, Ge11 2.54"}, "loewdin_charges_e": {"Ge11": 0.22, "Ge12": -0.09, "Si145": 0.93, "Cl146": -0.12, "mean of all atoms": 0.04}, "gap_eV": {"r²SCAN+rVV10": 0.82, "HSE06-D3(BJ)": 1.21}, "dipole_e_Å": -0.39}, {"state": "the path's end", "is": "a minimum", "energy_eV": -1.62, "lengths_Å": {"Si145–Ge12": 2.36, "Cl146–Ge11": 2.2, "Si145–Cl146": 4.22}, "stiff_vibrations_per_cm": [2245], "bonded_neighbours_Å": {"Ge11": "Cl146 2.20, Ge27 2.42, Ge23 2.43, Ge12 2.49", "Ge12": "Si145 2.36, Ge24 2.42, Ge28 2.42, Ge11 2.49", "Si145": "H149 1.48, Cl148 2.07, Cl147 2.07, Ge12 2.36", "Cl146": "Ge11 2.20"}, "loewdin_charges_e": {"Ge11": 0.32, "Ge12": -0.06, "Si145": 0.82, "Cl146": -0.27, "mean of all atoms": 0.04}, "gap_eV": {"r²SCAN+rVV10": 0.82, "HSE06-D3(BJ)": 1.2}, "dipole_e_Å": -0.17}]}, "structures": {"about": "Positions in Å of the reacting groups and the atoms that hold them, with the vacuum along +z. The slab is periodic in its plane, so two bonded atoms may be printed a cell apart. The minima and saddles are r²SCAN+rVV10's.", "the path's start": "Ge11 8.62 7.68 14.72; Ge12 11.02 7.71 15.53; Ge23 7.75 5.62 13.82; Ge24 11.47 5.91 13.84; Ge27 7.75 9.74 13.82; Ge28 11.47 9.48 13.83; Si145 8.49 6.80 18.47; Cl146 7.10 7.63 17.19; Cl147 9.51 8.30 19.35; Cl148 7.49 5.71 19.84; H149 9.39 5.94 17.69", "the saddle": "Ge11 8.48 7.68 14.73; Ge12 10.90 7.69 15.24; Ge23 7.73 5.58 13.82; Ge24 11.49 5.84 13.78; Ge27 7.73 9.79 13.84; Ge28 11.49 9.57 13.81; Si145 10.34 6.89 17.74; Cl146 8.29 7.55 17.25; Cl147 11.60 8.34 18.48; Cl148 9.72 6.04 19.55; H149 10.78 5.62 17.09", "the path's end": "Ge11 8.31 7.70 14.98; Ge12 10.79 7.71 15.07; Ge23 7.76 5.63 13.84; Ge24 11.48 5.78 13.79; Ge27 7.75 9.75 13.83; Ge28 11.45 9.60 13.72; Si145 11.81 8.04 17.17; Cl146 7.60 7.70 17.06; Cl147 13.80 7.50 17.09; Cl148 11.70 10.06 17.61; H149 11.23 7.33 18.33"}, "run_times": ["relaxations with the learned potential PET-MAD and D3(BJ) (144 atoms): 44 s on 8 vCPUs (AMD EPYC).", "r²SCAN+rVV10 relaxation in our DFT code, with the learned potential PET-MAD choosing the steps, 8 runs (144 to 149 atoms): 75 to 395 s each on 16 vCPUs (AMD EPYC, Intel Xeon).", "r²SCAN+rVV10 single point in our DFT code, with a search for lower electronic states, 11 runs (144 to 149 atoms): 136 to 330 s each on 16 vCPUs (AMD EPYC, Intel Xeon).", "search for the step's paths with the learned potential PET-MAD and D3(BJ) (149 atoms): 2,921 s on 16 vCPUs (Intel Xeon).", "r²SCAN+rVV10 relaxation of a molecule in our DFT code, with the learned potential PET-MAD choosing the steps (5 atoms): 15 s on 8 vCPUs (AMD EPYC).", "r²SCAN+rVV10 single point of a molecule in our DFT code, with a search for lower electronic states (5 atoms): 18 s on 8 vCPUs (AMD EPYC).", "r²SCAN+rVV10 search for saddles and their ends in our DFT code, with the learned potential PET-MAD choosing the steps (149 atoms): 2,001 s on 16 vCPUs (AMD EPYC).", "rev-vdW-DF2 single point of a molecule in our DFT code, with a search for lower electronic states (5 atoms): 12 s on 8 vCPUs (AMD EPYC).", "RPBE single point of a molecule in our DFT code, with a search for lower electronic states (5 atoms): 7 s on 8 vCPUs (AMD EPYC).", "HSE06-D3(BJ) single point of a molecule in our DFT code, with a search for lower electronic states (5 atoms): 16 s on 8 vCPUs (AMD EPYC).", "rev-vdW-DF2 single point in our DFT code, with a search for lower electronic states (144 atoms): 121 s on 16 vCPUs (AMD EPYC).", "RPBE single point in our DFT code, with a search for lower electronic states (144 atoms): 107 s on 16 vCPUs (AMD EPYC).", "HSE06-D3(BJ) single point in our DFT code, with a search for lower electronic states (144 atoms): 22 s on one H200.", "rev-vdW-DF2 single points on 3 structures in our DFT code, with a search for lower electronic states (149 atoms): 568 s on 16 vCPUs (AMD EPYC).", "RPBE single points on 3 structures in our DFT code, with a search for lower electronic states (149 atoms): 273 s on 16 vCPUs (AMD EPYC).", "HSE06-D3(BJ) single points on 3 structures in our DFT code, with a search for lower electronic states (149 atoms): 114 s on one H200.", "r²SCAN+rVV10 force constants by finite differences in our DFT code, 4 runs (144 to 149 atoms): 733 to 1,824 s each on 16 vCPUs (AMD EPYC).", "r²SCAN+rVV10 force constants by finite differences in our DFT code (5 atoms): 65 s on 8 vCPUs (AMD EPYC).", "search for the lowest product with the learned potential PET-MAD and D3(BJ) (149 atoms): 578 s on 16 vCPUs (AMD EPYC)."]}